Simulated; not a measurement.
{"formula": "Mg4IrPt3", "space_group": "P4/mmm", "property": "orbital make-up of the electronic states", "method": {"name": "r²SCAN, with Löwdin's projections of the states", "program": "our DFT code", "known_error": "In our tests on 61 crystals, our DFT code and VASP agreed within 0.05 eV on a centre and 1 point on a share nine times in ten, but another choice of orbitals often changes a share by 10 to 60% of itself, and typically moves a centre by 0.1 eV, or by 0.3 for an early metal's d and 0.7 for a metal's p."}, "notes": ["Our DFT code projects the states on free atoms' orbitals, made orthogonal by Löwdin's method, and our own script averages over energy, so counts and shares are approximate.", "A shell's centre is the mean energy of the middle 80% of its filled states, over all its element's atoms, and its marks are the means around their 10% and 90% points. Its count includes its share of the bonds, so a formally empty shell has one too.", "Energies are from the Fermi level, and states are counted down to −12 eV. A shell may have gaps between its marks, so its centre is a mean and needn't be a level. Weight in a distant band can pull a mark far out, and the centre too.", "Densities of states are of both spins, and are converged to about 5%, except beside narrow peaks and in dips. Those at the Fermi level are averaged over about 0.1 eV, so beside a steep edge they take in its tail.", "These states are calculated without spin–orbit coupling, which would split Ir 5d and Pt 5d."], "caution": "Some of these results are doubtful; see the notes after them.", "structure": {"cell": {"a": 3.149, "c": 12.268}, "sites": [["Mg", "2g", 0, 0, 0.1205], ["Mg", "2g", 0, 0, 0.3739], ["Ir", "1c", 0.5, 0.5, 0], ["Pt", "1d", 0.5, 0.5, 0.5], ["Pt", "2h", 0.5, 0.5, 0.2488]], "relaxed_in": "r²SCAN", "starting_structure": "a calculated one from the Alexandria database"}, "values": {"filled_shells": {"Ir 5d": {"electrons_per_atom": 8.6, "centre_eV": -1.98, "lower_mark_eV": -3.9, "upper_mark_eV": -0.7}, "Pt 5d": {"electrons_per_atom": 9.4, "centre_eV": -3.32, "lower_mark_eV": -4.9, "upper_mark_eV": -1.8}}, "states_at_the_fermi_level_per_eV_per_atom": 0.3, "mean_states_per_eV_per_atom_in_ranges_from_the_fermi_level": {"−1.5 to 0 eV": 0.57, "−0.3 to 0 eV": 0.3, "0 to 0.3 eV": 0.26, "0 to 1.5 eV": 0.27}, "shares_at_the_fermi_level_percent": {"Pt 5d": 33, "Ir 5d": 14, "the rest": 53}, "states_at_the_fermi_level_per_eV_per_atom_of_its_element": {"Ir 5d": 0.34, "Pt 5d": 0.26}}, "ground_state": {"method": "r²SCAN", "program": "our DFT code", "energy_above_hull_meV_per_atom": 26, "magnetic_order": "none"}, "notes_on_the_results": {"notes": ["Within 1.5 eV of the Fermi level the density of states, per eV and atom and averaged over about 0.1 eV, is highest (0.81) at −1.20 eV. Within 1.5 eV of the Fermi level it is lowest (0.21) at +0.55 eV.", "The rest of the states lies in shells that aren't named, such as most elements' outer s, or in no orbital, as between the atoms. At the Fermi level it is so large that the named shells are a poor description. Most metals' empty p shells aren't projected on, so their neighbours' counts and shares take in part of that weight.", "The remaining notes are on the crystal's structure and ground state.", "Another structure of this formula, one built by analogy with a form of Li₃Mg₄Ir, in space group P4/mmm too but with its atoms arranged differently, lies 13 meV per atom below the crystal."]}, "run_times": {"this_property": ["Our DFT code, r²SCAN single point with density of states (8 atoms, 363 k-points, 2,646-point k-mesh for the density of states): 12 s on 16 vCPUs (AMD EPYC)."]}}